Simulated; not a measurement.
{"formula": "Pb2(BO3)Br", "space_group": "P321", "property": "infrared spectrum", "method": {"name": "r²SCAN, from the harmonic vibrations at Γ and the Born charges", "program": "dft", "known_error": "In our tests of r²SCAN on 200 measured infrared and Raman lines of 41 crystals, half of the frequencies were within 1.6% and nine in ten within 7%, soft ones worst, but no intensity was compared with a measurement."}, "notes": ["By symmetry, the optical modes are 2A1, seen in Raman spectra alone; 4A2, seen in infrared spectra alone; and 6E, seen in both Raman and infrared spectra.", "Only a few kinds of bond are examined in naming a mode's motion, so it may also stretch others.", "The lines are at their harmonic, transverse frequencies. Stability away from Γ wasn't calculated. Intensities are areas, averaged over directions and for a mole of the formula as it's written. A relative one has the largest as 100, and is null where symmetry forbids the line. Brackets give the direction of the field that is absorbed. Only the main shares of the kinetic energy are given.", "The values leave out spin–orbit coupling.", "The remaining notes are on the crystal's structure and ground state.", "The gap in r²SCAN is typically 20 to 30% too narrow, by our tests.", "With spin–orbit coupling a gap in r²SCAN is usually too narrow, so it needn't be nearer the real one than the gap without."], "values": {"infrared_active_lines": 10, "strongest_line_cm-1": 1216, "its_intensity_km_per_mol": 3121, "total_intensity_km_per_mol": 5237, "highest_polar_longitudinal_frequency_cm-1": 1272, "lines": [{"frequency_cm-1": 62, "symmetry": "E (⊥ c)", "relative_intensity": 2, "raman_active": true, "kinetic_energy": "Br 77%, Pb 15%"}, {"frequency_cm-1": 66, "symmetry": "A2 (∥ c)", "relative_intensity": 4, "raman_active": false, "kinetic_energy": "Br 81%, Pb 18%"}, {"frequency_cm-1": 73, "symmetry": "E (⊥ c)", "relative_intensity": 1, "raman_active": true, "kinetic_energy": "Pb 84%"}, {"frequency_cm-1": 134, "symmetry": "A1", "relative_intensity": null, "raman_active": true, "kinetic_energy": "Pb 100%"}, {"frequency_cm-1": 144, "symmetry": "E (⊥ c)", "relative_intensity": 6, "raman_active": true, "kinetic_energy": "O 74%, Pb 21%"}, {"frequency_cm-1": 172, "symmetry": "A2 (∥ c)", "relative_intensity": 0, "raman_active": false, "kinetic_energy": "O 88%", "motion": "turns BO₃ groups"}, {"frequency_cm-1": 308, "symmetry": "E (⊥ c)", "relative_intensity": 25, "raman_active": true, "kinetic_energy": "O 86%", "motion": "stretches Pb–O"}, {"frequency_cm-1": 359, "symmetry": "A2 (∥ c)", "relative_intensity": 14, "raman_active": false, "kinetic_energy": "O 74%, B 20%", "motion": "stretches Pb–O"}, {"frequency_cm-1": 603, "symmetry": "E (⊥ c)", "relative_intensity": 4, "raman_active": true, "kinetic_energy": "O 92%", "motion": "bends BO₃ groups"}, {"frequency_cm-1": 708, "symmetry": "A2 (∥ c)", "relative_intensity": 12, "raman_active": false, "kinetic_energy": "B 72%, O 28%", "motion": "bends BO₃ groups"}, {"frequency_cm-1": 920, "symmetry": "A1", "relative_intensity": null, "raman_active": true, "kinetic_energy": "O 100%", "motion": "stretches B–O symmetrically"}, {"frequency_cm-1": 1216, "symmetry": "E (⊥ c)", "relative_intensity": 100, "raman_active": true, "kinetic_energy": "B 75%, O 25%", "motion": "stretches B–O antisymmetrically"}]}, "structure": {"cell": {"a": 4.99, "c": 6.79}, "sites": [["Pb", "2d", "1/3", "2/3", 0.21], ["B", "1a", 0, 0, 0], ["O", "3e", 0.7238, 0, 0], ["Br", "1b", 0, 0, 0.5]], "relaxed_in": "r²SCAN", "starting_structure": "a calculated one from the Open Quantum Materials Database"}, "ground_state": {"method": "r²SCAN", "program": "dft", "energy_above_hull_meV_per_atom": 0, "magnetic_order": "none"}, "notes_on_the_results": {"notes": ["The Born charges, as means over directions and each element's atoms, are 3.03 for Pb, 2.23 for B, −2.21 for O and −1.65 for Br. A line's dipole needn't follow from the mean Born charges, since their principal values run from 0.66 to 3.02 for B and from −2.90 to −0.85 for O."]}, "run_times": {"this_property": ["r²SCAN DFPT Γ-point phonons, permittivity and Born charges with their ground state (7 atoms, 100 k-points, further k-points of its own for the field's response): 33 s on 16 vCPUs (Intel Xeon)."]}}